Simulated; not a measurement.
{"formula": "Na4ZnU3N8", "space_group": "R-3m", "property": "spin–orbit splittings at the band edges", "method": {"name": "r²SCAN with spin–orbit coupling", "program": "dft", "known_error": "In our tests on 11 semiconductors with no atom heavier than tellurium, r²SCAN's split-off energies were typically 5% under the measured ones (in Carrier and Wei, arXiv:cond-mat/0403409), while its gaps are usually too narrow, and its spin splittings have had only one test against measurement (Sakano et al., arXiv:1205.3005)."}, "notes": ["The bands, and so the gap, were made self-consistent with spin–orbit coupling, with no atom moved.", "The crystal has an inversion, which with time reversal keeps every level twofold, so no band's spins are split.", "Coordinates of k are in the reciprocal axes of the conventional cell.", "The remaining notes are on the crystal's structure and ground state.", "One of its competing phases is an azide, and r²SCAN makes azides too stable beside N₂. So an azide can seem stable though the real one would release energy by giving off N₂.", "In our tests against measurement, r²SCAN bound U₂N₃ too strongly, by 0.12 to 0.15 eV per atom, though it had UN's formation energy right.", "The gap in r²SCAN is typically 20 to 30% too narrow, by our tests.", "With spin–orbit coupling a gap in r²SCAN is usually too narrow, so it needn't be nearer the real one than the gap without."], "values": {"r²SCAN_gap_without_the_coupling_eV": 1.2, "r²SCAN_gap_with_the_coupling_eV": 0.99, "valence_top_at": "zone-boundary point k = (0, 0.5, 1)", "conduction_bottom_at": "zone-boundary point k = (0, 0, 1.5)", "valence_spin_splitting_meV": 0, "valence_spin_splitting_coefficient_α_eV_Å": 0, "conduction_spin_splitting_meV": 0, "conduction_spin_splitting_coefficient_α_eV_Å": 0}, "structure": {"cell": {"a": 6.828, "c": 16.723}, "sites": [["Na", "3a", 0, 0, 0], ["Na", "9e", 0.5, 0, 0], ["Zn", "3b", 0, 0, 0.5], ["U", "9d", 0.5, 0, 0.5], ["N", "6c", 0, 0, 0.2298], ["N", "18h", 0.1537, 0.8463, 0.1043]], "relaxed_in": "r²SCAN", "starting_structure": "a calculated one from the Alexandria database"}, "ground_state": {"method": "r²SCAN", "program": "dft", "energy_above_hull_meV_per_atom": 30, "magnetic_order": "none"}, "notes_on_the_results": {"notes": ["Without the coupling, neither edge is a threefold level that lies clear of the other bands, so no split-off energy is given."]}, "run_times": {"this_property": ["r²SCAN+SOC single point with band energies (16 atoms, 50 k-points, with a search for the band edges over many further k-points): 13 s on 16 vCPUs (AMD EPYC)."]}}